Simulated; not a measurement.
{"property": "core-level binding energies and their shifts (XPS)", "surface": "bare Cu(100)", "species": "SiH2Cl2 (dichlorosilane), after a reaction on the surface. It is split into ClH2Si (bonded to the surface's Cu) and Cl (bonded to the surface's Cu). Within the adsorbate 1 Si–Cl bond opened.", "structure_from": "r²SCAN+rVV10 in our DFT code relaxed it, after a search with a learned potential. That search was for the whole adsorbate and met this product on the way, so other products may lie lower, and the barrier to it wasn't calculated. In that functional it lies at -1.81 eV from the clean slab and the free adsorbate.", "series": ["Core levels of the products of the adsorption of the chlorosilanes on bare Cu(100), changing the number of Cl", "Core levels of the products of the adsorption of SiH2Cl2 on bare Cu, changing the face"], "slab": "The slab was cut from the bulk crystal, with 4 atomic layers. The lowest 2 are held at the bulk's places. Here its cell has 64 Cu, Si, 2 H and 2 Cl in all, on 1.01 nm², which makes 0.99 of the added species per nm².", "definition": "A binding energy is the energy that takes one electron out of that atom's core shell, with the other electrons relaxed and the nuclei held, as in the main line of an X-ray photoelectron spectrum (XPS). It counts from the Fermi level. For a shift from a gas, the clean face's work function is added. A shift is this line less the other, so that a positive one is a higher binding energy. Its initial-state part is the change in the depth of the shell's Kohn–Sham level without a hole, and its final-state part is the rest, which is negative where the hole is better screened. Satellites, multiplets and vibrations are left out.", "method": "Plane-wave PAW DFT in VASP 6.6.1, in r²SCAN, RPBE and PBEsol, all on that one structure, with a cutoff of 450 eV, real-space projectors, Gaussian smearing of 0.15 eV, a shifted 4×4 mesh, and the Coulomb kernel cut off across the vacuum. The PAW files are Cu, Si_GW, H and Cl_GW. Each energy is the difference of two self-consistent total energies, with and without the hole (ΔSCF). The hole is spherical and has no spin, and the rest of the core is frozen. The runs have no spin. The electron goes to the Fermi level. Our own classical correction, for a charge and its mirror image with the calculated dipole, takes out the repulsion of the hole's periodic images. Charges are Bader's, from critic2, and count the hole's own. They're only a rough guide to a shift, since a hole makes its atom's basin swell, and the border between two atoms of one element moves easily. So a species' gain of Bader electrons overstates what the hole draws from the slab, most of all where its atom is bonded to the surface. A bond here is a distance within about 0.4 Å of the sum of two covalent radii. For H that is 0.3 Å, so a line's fragment may be named without an H that bridges to the surface.", "scale": "The calculation gives only differences, so each functional is made to match one measured line of each element, which no shift depends on: Si 2p3/2 at 107.1 eV in SiH4 gas (our estimate from the 107.3 eV that Ozaki et al., 2016 give for Si 2p, which we take for the doublet's centre); Cl 2p3/2 at 207.39 eV in HCl gas (as given by Beach, 1985); Cu 2p3/2 at 932.7 eV from the Fermi level in copper (as given by the X-Ray Data Booklet).", "known_errors": "Our lab check was on faces of metals, clean and with atoms or small molecules. r²SCAN missed 19 measured shifts of the substrate's own top atoms by 0.07 eV on average, or 20% of their mean size (RPBE by 0.06 eV and PBEsol by 0.06 eV), and by 0.1 at most, and had the right sign in 15 of the 15 of 0.2 eV or more. It missed 34 binding energies by 0.20 eV on average, or 0.05% (RPBE by 0.26 eV and PBEsol by 0.27 eV), and by 0.7 at most. In a change of those from one species or surface to another it missed by 0.29 eV, or 23% of the changes' mean size. That met our own marks. It had no case like this one, with such a species on this sort of substrate, so these values' errors may be larger. On the molecules by which we chose the PAW files, r²SCAN's shifts differed on average from those of all-electron PySCF, whose whole core relaxes, by 0.18 eV for Si (7%; 6 molecules; 0.11 eV in the final-state part alone), 0.09 eV for Cl (3%; 7 molecules; 0.03 eV in the final-state part alone) and 0.09 eV for Cu (16%; 3 molecules; 0.10 eV in the final-state part alone). In tests on Al, Cu or Ru, a line moved by 0.02 eV on average and 0.07 at most with the holes twice as far apart, at the same coverage (6 holes, in PBEsol); by 0.01 eV on average and 0.02 at most with a finer k-mesh (6 holes, in PBEsol); by 0.04 eV on average and 0.14 at most with a cutoff of 600 eV and exact projectors (6 holes, in r²SCAN). At the top of a tall species the holes' distance moved one by 0.11 eV. No thicker slab of a metal was tested. No shift of a surface species from a free molecule was checked against measurements, and such a one also has the error of the face's vacuum level. The lines are for this coverage, and include the field of the species in the other cells. In three PBEsol tests outside metals, a quarter of the coverage moved a line by 0.14 to 0.37 eV, or 14 to 27% of the species' change to the vacuum level. A line also depends on its structure: bonds 0.02 Å shorter moved one molecule's Hf 4f by 0.22 eV.", "substrate": {"about": "Its own lines are of a hole in a supercell of 64 atoms of the bulk crystal, at the slab's calculated lattice. The scales' crystals have lattices of their own, so even a pure metal's line can differ a little from the one that sets its scale.", "binding_energy_eV": {"Cu 2p3/2": {"r²SCAN": 932.8, "RPBE": 932.81, "PBEsol": 932.81}}, "clean_face's_work_function_eV": {"r²SCAN": 4.59, "RPBE": 4.37, "PBEsol": 4.68}, "work_function_with_the_species_in_r²SCAN_eV": 4.6}, "lines": [{"line": "Si 2p3/2", "atom": "Si1", "which_is": "Si in ClH2Si, bonded to 2 H and Cl, and to 2 Cu of the surface", "atoms_like_it_with_itself": 1, "bond_lengths_ang": {"H": [1.49, 1.6], "Cl": [2.17], "surface Cu": [2.25, 2.37]}, "height_over_the_clean_face's_outermost_heavy_atom_ang": 1.9, "binding_energy_eV": {"r²SCAN": 100.4, "RPBE": 100.41, "PBEsol": 100.42}, "shifts": [{"from": "free SiH2Cl2's Si bonded to 2 H and 2 Cl", "eV": {"r²SCAN": -3.86, "RPBE": -3.91, "PBEsol": -3.63}, "initial-state_part_in_r²SCAN_eV": -0.56, "final-state_part_in_r²SCAN_eV": -3.3}], "in_r²SCAN": {"bader_charge_without_and_with_the_hole_e": [1.78, 0.84], "species'_gain_of_bader_electrons_with_the_hole": 1.04, "correction_for_the_hole's_images_already_included_eV": -0.01}}, {"line": "Cl 2p3/2", "atom": "Cl2", "which_is": "Cl, bonded to 4 Cu of the surface", "atoms_like_it_with_itself": 1, "bond_lengths_ang": {"surface Cu": [2.43, 2.45, 2.47, 2.49]}, "height_over_the_clean_face's_outermost_heavy_atom_ang": 1.7, "binding_energy_eV": {"r²SCAN": 198.72, "RPBE": 198.75, "PBEsol": 198.76}, "shifts": [{"from": "free SiH2Cl2's Cl bonded to Si", "eV": {"r²SCAN": -3.15, "RPBE": -3.26, "PBEsol": -3.01}, "initial-state_part_in_r²SCAN_eV": 0.28, "final-state_part_in_r²SCAN_eV": -3.43}], "in_r²SCAN": {"bader_charge_without_and_with_the_hole_e": [-0.57, -0.05], "species'_gain_of_bader_electrons_with_the_hole": 0.55, "correction_for_the_hole's_images_already_included_eV": -0.01}}, {"line": "Cl 2p3/2", "atom": "Cl3", "which_is": "Cl in ClH2Si, bonded to Si, and to Cu of the surface", "atoms_like_it_with_itself": 1, "bond_lengths_ang": {"Si": [2.17], "surface Cu": [2.56]}, "height_over_the_clean_face's_outermost_heavy_atom_ang": 2.4, "binding_energy_eV": {"r²SCAN": 199.24, "RPBE": 199.23, "PBEsol": 199.2}, "shifts": [{"from": "free SiH2Cl2's Cl bonded to Si", "eV": {"r²SCAN": -2.63, "RPBE": -2.78, "PBEsol": -2.57}, "initial-state_part_in_r²SCAN_eV": 0.41, "final-state_part_in_r²SCAN_eV": -3.04}], "in_r²SCAN": {"bader_charge_without_and_with_the_hole_e": [-0.73, -0.1], "species'_gain_of_bader_electrons_with_the_hole": 0.64, "correction_for_the_hole's_images_already_included_eV": -0.03}}, {"line": "Cu 2p3/2", "atom": "Cu4", "which_is": "surface Cu bonded to H and 8 Cu, and to Si of the species", "atoms_like_it_with_itself": 1, "bond_lengths_ang": {"H": [1.7], "Cu": "2.49 to 2.63", "species Si": [2.37]}, "height_over_the_clean_face's_outermost_heavy_atom_ang": 0.1, "binding_energy_eV": {"r²SCAN": 933.02, "RPBE": 933.01, "PBEsol": 933.02}, "shifts": [{"from": "the substrate's own line", "eV": {"r²SCAN": 0.21, "RPBE": 0.2, "PBEsol": 0.21}, "initial-state_part_in_r²SCAN_eV": 0.14, "final-state_part_in_r²SCAN_eV": 0.07}], "in_r²SCAN": {"bader_charge_without_and_with_the_hole_e": [0.06, 0.56], "correction_for_the_hole's_images_already_included_eV": 0.0}}, {"line": "Cu 2p3/2", "atom": "Cu5", "which_is": "surface Cu bonded to 8 Cu, and to Si of the species", "atoms_like_it_with_itself": 1, "bond_lengths_ang": {"Cu": "2.47 to 2.63", "species Si": [2.25]}, "height_over_the_clean_face's_outermost_heavy_atom_ang": 0.0, "binding_energy_eV": {"r²SCAN": 933.07, "RPBE": 933.07, "PBEsol": 933.06}, "shifts": [{"from": "the substrate's own line", "eV": {"r²SCAN": 0.26, "RPBE": 0.26, "PBEsol": 0.25}, "initial-state_part_in_r²SCAN_eV": 0.33, "final-state_part_in_r²SCAN_eV": -0.07}], "in_r²SCAN": {"bader_charge_without_and_with_the_hole_e": [-0.15, 0.37], "correction_for_the_hole's_images_already_included_eV": 0.0}}, {"line": "Cu 2p3/2", "atom": "Cu6", "which_is": "surface Cu bonded to 8 Cu, and to Cl of the species", "atoms_like_it_with_itself": 5, "bond_lengths_ang": {"Cu": "2.47 to 2.59", "species Cl": [2.56]}, "height_over_the_clean_face's_outermost_heavy_atom_ang": 0.1, "binding_energy_eV": {"r²SCAN": 932.54, "RPBE": 932.53, "PBEsol": 932.52}, "shifts": [{"from": "the substrate's own line", "eV": {"r²SCAN": -0.26, "RPBE": -0.28, "PBEsol": -0.29}, "initial-state_part_in_r²SCAN_eV": -0.59, "final-state_part_in_r²SCAN_eV": 0.33}], "in_r²SCAN": {"bader_charge_without_and_with_the_hole_e": [0.1, 0.58], "correction_for_the_hole's_images_already_included_eV": 0.0}}], "agreement_of_the_functionals": {"shifts_whose_sign_they_agree_on": 6, "shifts_whose_sign_they_disagree_on": 0, "their_mean_span": "0.13 eV, or 8% of the shifts' mean size"}, "clean_face's_top_atoms'_binding_energies_in_r²SCAN_eV": ["Cu bonded to 8 Cu, 0.0 Å deep: 932.43", "Cu bonded to 12 Cu, 1.7 Å deep: 932.76"], "structure": {"about": "In Å, with z along the outward normal. The atoms with lines are numbered, and the rest of the species and the slab's nearest atoms follow.", "cell_ang": [[10.07, 0.0, 0.0], [0.0, 10.07, 0.0], [0.0, 0.0, 19.0]], "atoms": ["Si1 0.00 0.00 0.00", "Cl2 0.14 -5.77 -0.19", "Cl3 0.46 -2.05 0.52", "Cu4 1.47 0.51 -1.79", "Cu5 -1.16 0.46 -1.87", "Cu6 1.47 -2.07 -1.83", "H 1.51 0.51 -0.09", "H -0.37 0.56 1.33", "Cu -1.14 -4.54 -1.84", "Cu 1.47 -4.56 -1.85", "Cu -2.34 1.74 -3.62", "Cu 2.67 -3.30 -3.61", "Cu -3.63 0.47 -1.89", "Cu -1.12 -7.11 -1.83", "Cu -1.12 -2.01 -1.84", "Cu -2.35 -0.78 -3.64", "Cu 2.66 1.74 -3.60", "Cu 1.46 -7.06 -1.86", "Cu 2.67 -0.78 -3.60", "Cu 3.96 0.48 -1.89", "Cu 3.97 -2.04 -1.90", "Cu 0.16 -3.30 -3.60", "Cu 0.19 -0.78 -3.62", "Cu 0.17 1.74 -3.61", "Cu 0.16 -5.81 -3.65", "Cu 6.46 -2.04 -1.89", "Cu 3.96 2.99 -1.90", "Cu 3.96 -4.56 -1.91", "Cu -3.62 2.99 -1.90", "Cu -1.09 0.48 -5.42", "Cu 1.43 -2.04 -5.42"]}, "run_times": ["the ground state of a slab in VASP, in PBEsol and then RPBE and then r²SCAN (69 atoms): 1,760 s on 16 vCPUs (AMD EPYC).", "a core hole of a slab in VASP, in PBEsol and then RPBE and then r²SCAN, 6 runs (69 atoms): 1,030 to 2,708 s each on 16 vCPUs (AMD EPYC, Intel Xeon)."]}